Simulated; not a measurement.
{"formula": "BaZrCl6", "space_group": "C2/c", "property": "refractive index and optical absorption", "method": {"name": "r²SCAN+rVV10 by independent particles, moved to HSE06's gap, without excitons, local fields, phonons or spin–orbit coupling", "program": "dft", "known_error": "In our tests on 54 crystals with direct gaps over 1.2 eV, it missed the refractive index measured below the gap by 3% on average, while Abbe numbers were about a quarter too high, and absorption near the edge was often only half the measured."}, "notes": ["The onsets rest on HSE06's gap, which is too narrow in such halides, and leave out excitons, which lower a real edge and so take back part of that error. In our tests on five, that gap lay from 1.5 eV under the measured edge of absorption to 0.3 above it.", "Coordinates of k are in the reciprocal axes of the conventional cell.", "The remaining notes are on the crystal's structure and ground state.", "The gap of a halide in r²SCAN+rVV10 is typically 25 to 35% too narrow, by our tests."], "structure": {"cell": {"a": 10.017, "b": 8.471, "c": 10.748, "beta": 92.07}, "sites": [["Ba", "4e", 0, 0.5244, 0.25], ["Zr", "4c", 0.25, 0.25, 0], ["Cl", "8f", 0.0283, 0.1736, 0.918], ["Cl", "8f", 0.1781, 0.4699, 0.501], ["Cl", "8f", 0.1827, 0.214, 0.2184]], "relaxed_in": "r²SCAN+rVV10", "starting_structure": "a guess, made by putting other elements into another crystal's structure, and relaxing or resizing it with learned potentials"}, "values": {"refractive_index_at_long_wavelengths": 1.84, "electronic_permittivity": 3.4, "refractive_index_at_589_nm": 1.89, "refractive_index_at_589_nm_by_polarisation": {"along b": 1.87, "at 39° from c": 1.87, "at 41° from a": 1.91}, "birefringence_at_long_wavelengths": 0.036, "birefringence_at_589_nm": 0.042, "abbe_number": 27, "onset_of_direct_absorption_at_1_per_μm_eV": 4.85, "onset_above_band_gap_eV": 0.18, "onset_of_direct_absorption_at_10_per_μm_eV": 5.05, "direct_absorption_at_589_nm_per_μm": 0, "efficiency_of_an_ideal_solar_cell_0.5_μm_thick_by_direct_absorption_percent": 0.0}, "ground_state": {"method": "r²SCAN+rVV10", "program": "dft", "energy_above_hull_meV_per_atom": 0, "magnetic_order": "none"}, "notes_on_the_results": {"notes": ["Every transition is moved up by 0.91 eV, which makes the least direct gap 4.73 eV, as in HSE06. The band gap in HSE06 is 4.67 eV, and without phonons nothing is absorbed between the two.", "The transition across r²SCAN+rVV10's least direct gap, at a point near k = (0.21, 0.04, −0.08), is weak: its Kane energy 2|p|²/m is 0.02 eV, as a mean over polarisations. The first transition at that point whose mean Kane energy is 1 eV or more lies 0.53 eV higher.", "Some polarisation reaches 1 per μm at 4.79 eV, and at 4.89 eV all of them do, a spread of 0.10 eV. The first polarisation lies at 38° from c and the last at 3° from a, 47° apart.", "Up to 12 eV, the mean ε₂, smoothed by 0.1 eV, has peaks of 4.2 at 5.8 eV and 5.3 at 9.2 eV."]}, "run_times": {"this_property": ["HSE06 single point with band energies (16 atoms, 16 k-points, bands at 5 k-points): 26 s on 16 vCPUs (Intel Xeon).", "r²SCAN+rVV10 single point with independent-particle optics (16 atoms, 48 k-points, 24-point k-mesh for the optics, 165 bands, k·p interpolation between the k-points): 1.8 min on 4 vCPUs (Intel Xeon).", "r²SCAN+rVV10 single point with independent-particle optics (16 atoms, 48 k-points, 1 k-point for the optics, 60 empty bands): 9 s on 16 vCPUs (AMD EPYC).", "Together these used 16 vCPU-minutes."]}}